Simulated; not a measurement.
{"material": "amorphous Hf₂Si₂O₅N₂", "defect": "electrons trapped by the film itself, singly and as a closed-shell pair", "method": "These results are calculated by density functional theory, in the hybrid HSE06 unless a key names another functional. The film is modelled by 6 periodic cells, with no surface, which were chosen from 12 for a low energy, a wide gap and few dangling bonds. First the learned potential PET-MAD-S 1.6 quenched them from the melt at about 70 K/ps, with springs to keep hot anions from pairing. r²SCAN then aged each by keeping whichever of over 100 local disturbances lowered it, and r²SCAN+rVV10 relaxed it to zero stress. Plain r²SCAN then relaxed its atoms once more. Each site is one cell, with the deepest trap that was found in it at each charge. A pair can lie elsewhere than a single carrier, or switch several bonds, so U needn't be one trap's. Our plane-wave PAW DFT code relaxed each charge at fixed volume and spin, first in r²SCAN (500 eV) from distorted starts and from the neighbouring charges' structures, and then in HSE06 (450 eV) from the best of those, at Γ. Spin–orbit coupling and zero-point motion are left out. Charged cells have Kumagai and Oba's correction, and vertical levels that of Gake et al., both in our own code, with the film's dielectric constants from perturbation theory in r²SCAN, at Γ in one to three of its cells.", "known_error": "In our tests, mostly on vacancies, H and main-group guests in oxides and nitrides, a site's thermodynamic level in HSE06 moved by 0.05 eV in VASP at the same structures (root mean square), by 0.2 in a cell four times as large, and by 0.2 with 60% more starts, which moved a mean of six sites by 0.1. Most hardly moved, and a few by 1 eV or more. Those starts moved HSE06's vertical levels by 0.4 eV, and formation energies in both HSE06 and r²SCAN by 0.2, apart from two sites in Si₃N₄. Where we compared them, HSE06's gaps of such cells lay from about 1.5 eV under measured ones (SiO₂ and AlN) to about 1 over (Nb₂O₅), so whether a level near an edge is in a real film's gap isn't settled.", "check_against_measurements": "We found no measured level of an identified defect in an amorphous nitride. In HSE06, eleven vertical levels in amorphous oxides were 0.9 eV from measured absorption, photoemission and detrapping energies (root mean square), which misses our bar of 0.6, though an absorption also has the attraction that these leave out. The error in a change was 1.2 eV, against 2.1 for predicting none. HSE06's thermodynamic levels in two silicate glasses failed against redox potentials in melts: under 80% of pairs were in order, and changes were worse than predicting none. A melt compensates each charge and these cells don't, and the errors follow the defect's charge, by about 1 eV for each unit.", "definitions": "A level is the Fermi level at which two relaxed charges are equal in energy, whatever barrier lies between them. A vertical level keeps the atoms of its first charge, and has no attraction between electron and hole. Each method's edges are its own highest filled and lowest empty levels of the same cell with nothing added. They can be tail states, and they and the film's own traps can lie on the miscoordinated atoms that a fast quench leaves. U is the level at which a charge gains an electron less that at which it loses one. A carrier counts as spread if under about half of it lies in a sphere of 15 atoms' volume. So small a cell can't hold a shallow, hydrogen-like state. A state with no unpaired electron is spin-restricted. Each method has its own state of each charge, which is the lowest that it found, except that one with a spread carrier has to be 0.7 eV lower to count. Charges that weren't tried can be lower, as the film itself can trap further carriers. A bond is any contact within 0.45 Å of the covalent radii's sum that no third atom bridges at over 80°. An atom's spin or share is that in its Voronoi cell.", "charges_tried": ["0", "−1", "−2"], "site": "4 of 6", "the_host_cells_atoms_by_number_of_bonds_in_r2scan": {"Hf": {"5": 7, "6": 10, "7": 2, "9": 1}, "N": {"3": 12, "4": 8}, "O": {"2": 21, "3": 29}, "Si": {"4": 19, "5": 1}}, "structure_before_relaxing_made_from_the_r2scan_host": {"lattice_angstrom": [[10.876, -0.064, -0.208], [-0.064, 11.077, -0.252], [-0.207, -0.256, 11.695]], "positions_angstrom": {"Hf1": [4.78, 10.76, 4.33], "Hf2": [4.6, 4.97, 7.13], "Hf3": [8.33, 6.34, 6.22], "Hf4": [5.16, 3.08, 9.85], "Hf5": [0.09, 10.51, 6.63], "Hf6": [8.18, 7.62, 2.85], "Hf7": [7.34, 10.61, 2.22], "Hf8": [6.65, -0.38, 10.93], "Hf9": [1.3, 1.28, 0.93], "Hf10": [2.22, 3.99, 10.44], "Hf11": [4.92, 8.63, 1.07], "Hf12": [3.78, 6.69, 9.64], "Hf13": [10.32, 2.46, 8.62], "Hf14": [0.69, 7.73, 10.58], "Hf15": [10.52, 0.1, 3.29], "Hf16": [7.01, 2.77, 0.82], "Hf17": [1.5, 6.82, 6.31], "Hf18": [8.03, 11.08, 7.68], "Hf19": [4.77, 5.28, 1.6], "Hf20": [4.99, 7.99, 6.64], "N21": [1.23, 8.74, 6.93], "N22": [5.94, 4.15, 11.49], "N23": [5.22, 6.91, -0.14], "N24": [10.38, 5.94, 6.03], "N25": [1.42, 2.44, 9.31], "N26": [2.34, 0.2, 10.92], "N27": [2.92, 3.88, 3.04], "N28": [2.6, 6.42, 4.58], "N29": [2.5, 8.68, 9.62], "N30": [9.64, 3.83, 10.02], "N31": [3.97, 4.68, 9.17], "N32": [8.99, 10.16, 6.06], "N33": [3.35, 6.75, 7.4], "N34": [7.63, 6.15, 10.36], "N35": [4.21, 8.77, 4.86], "N36": [0.73, 7.76, 0.91], "N37": [2.93, 9.2, 0.6], "N38": [7.1, 5.98, 1.68], "N39": [9.95, 5.52, 0.33], "N40": [0.99, 3.45, 0.55], "O41": [4.41, 1.54, 3.95], "O42": [8.0, 5.79, 4.16], "O43": [3.06, 1.56, 1.74], "O44": [8.05, 7.36, 7.91], "O45": [10.43, 0.84, 11.08], "O46": [8.97, 2.98, 0.71], "O47": [1.92, 6.05, 10.22], "O48": [5.91, 6.26, 6.28], "O49": [10.16, 6.56, 9.58], "O50": [6.83, 10.48, 4.31], "O51": [2.95, 5.06, 0.72], "O52": [0.26, 1.72, 2.59], "O53": [1.83, -0.13, 8.32], "O54": [3.73, 4.13, 5.65], "O55": [3.91, 1.2, 8.81], "O56": [4.19, 7.27, 2.45], "O57": [6.6, 0.81, 1.16], "O58": [8.64, 1.17, 3.49], "O59": [5.48, 5.11, 3.51], "O60": [5.2, 10.19, 2.43], "O61": [0.64, 0.15, 5.17], "O62": [4.99, 0.52, 6.43], "O63": [2.11, 8.69, 3.16], "O64": [3.95, 9.69, 7.68], "O65": [9.67, 3.47, 4.57], "O66": [7.55, 3.47, 2.97], "O67": [4.72, 9.78, 11.01], "O68": [9.97, 7.06, 2.67], "O69": [0.77, 10.41, 1.72], "O70": [10.16, 0.51, 8.09], "O71": [6.14, -0.03, 8.81], "O72": [5.58, 7.3, 8.75], "O73": [7.81, 8.03, 4.84], "O74": [7.32, 2.53, 5.41], "O75": [7.0, 8.71, 1.55], "O76": [5.14, 3.16, 1.84], "O77": [10.6, 3.35, 6.96], "O78": [6.58, 9.43, 6.66], "O79": [10.43, 9.32, 10.37], "O80": [1.26, 4.31, 5.27], "O81": [3.6, 2.69, 10.92], "O82": [8.03, 4.54, 6.93], "O83": [9.02, 9.62, 2.91], "O84": [6.49, 1.7, 10.66], "O85": [7.12, 8.82, 10.09], "O86": [5.87, 3.34, 7.69], "O87": [8.47, -0.17, 9.84], "O88": [0.91, 5.44, 2.44], "O89": [8.6, 10.68, 0.28], "O90": [8.11, 2.01, 7.83], "Si91": [10.18, 3.81, 0.02], "Si92": [-0.07, 6.49, 1.67], "Si93": [9.51, 10.56, 10.77], "Si94": [2.67, 4.69, 4.55], "Si95": [1.86, 4.35, 1.74], "Si96": [8.36, 2.63, 4.15], "Si97": [4.78, 0.11, 7.95], "Si98": [7.03, 5.05, 3.13], "Si99": [7.62, 9.53, 5.4], "Si100": [3.04, 9.82, 10.88], "Si101": [2.33, 9.36, 8.07], "Si102": [9.25, 5.5, 10.38], "Si103": [1.62, 9.0, 1.64], "Si104": [3.32, 7.76, 3.81], "Si105": [7.16, 7.45, 9.27], "Si106": [10.62, 4.28, 5.64], "Si107": [7.31, 3.11, 6.94], "Si108": [6.72, 6.01, -0.08], "Si109": [2.34, 1.04, 9.47], "Si110": [3.94, 2.45, 2.72]}}, "gap_in_hse06_ev": 4.31, "gap_in_r2scan_ev": 3.32, "levels": [{"charges": "0/−1", "above_valence_edge_in_hse06_ev": 3.84, "below_conduction_edge_in_hse06_ev": 0.47, "above_valence_edge_in_r2scan_ev": 3.1}, {"charges": "−1/−2", "above_valence_edge_in_hse06_ev": 4.47, "below_conduction_edge_in_hse06_ev": -0.16, "above_valence_edge_in_r2scan_ev": 3.77, "notes_on_hse06": ["Here it lies above the conduction edge, so charge −2 is at best metastable."]}, {"charges": "0/−2", "above_valence_edge_in_hse06_ev": 4.16, "below_conduction_edge_in_hse06_ev": 0.16, "above_valence_edge_in_r2scan_ev": 3.43}], "vertical_levels": [{"from_charge": "−1", "to_charge": "0", "above_valence_edge_in_hse06_ev": 2.98, "below_conduction_edge_in_hse06_ev": 1.33}, {"from_charge": "−2", "to_charge": "−1", "above_valence_edge_in_hse06_ev": 3.49, "below_conduction_edge_in_hse06_ev": 0.82}], "u_by_charge_in_hse06_ev": {"−1": 0.63}, "states_in_hse06": [{"charge": "0", "unpaired_electrons": 0, "lowest_of_the_charges_tried_at_fermi_levels": "below 3.84 eV", "unpaired_electrons_tried_in_either_method": [0], "starts": {"HSE06": 1, "r²SCAN": 2}, "largest_force_ev_per_angstrom": 0.019}, {"charge": "−1", "unpaired_electrons": 1, "carriers": "bound", "lowest_of_the_charges_tried_at_fermi_levels": "above 3.84 eV", "correction_included_in_hse06_ev": 0.15, "atoms_with_most_spin": [{"atom": "Hf17", "spin": 0.62, "bonds": "N at 2.09, N at 2.14, N at 2.15, N at 2.29, O at 2.81 Å"}], "other_minima": [{"uncorrected_energy_over_this_in_hse06_ev": 0.55, "unpaired_electrons": 1}, {"uncorrected_energy_over_this_in_hse06_ev": 1.12, "unpaired_electrons": 1}], "unpaired_electrons_tried_in_either_method": [1], "starts": {"HSE06": 6, "r²SCAN": 11}, "largest_force_ev_per_angstrom": 0.023, "relaxed_positions_of_atoms_that_moved_over_0.15_angstrom": {"N21": [1.14, 8.69, 7.17], "O80": [1.19, 4.28, 5.11]}}, {"charge": "−2", "unpaired_electrons": 0, "carriers": "bound", "correction_included_in_hse06_ev": 0.6, "trapped_pairs": [{"what": "a pair of electrons", "mainly_on": [{"atom": "Hf17", "share": 0.35, "bonds": "N at 2.11, N at 2.16, N at 2.17, N at 2.24 Å"}, {"atom": "Hf2", "share": 0.2, "bonds": "O at 1.98, O at 2.08, N at 2.12, N at 2.23, O at 2.50 Å"}]}], "unpaired_electrons_tried_in_either_method": [0], "starts": {"HSE06": 1, "r²SCAN": 14}, "largest_force_ev_per_angstrom": 0.026, "relaxed_positions_of_atoms_that_moved_over_0.15_angstrom": {"Hf2": [4.14, 5.05, 7.04], "Hf3": [8.34, 6.12, 6.17], "Hf4": [5.08, 3.15, 9.74], "Hf5": [0.08, 10.38, 6.83], "Hf8": [6.59, -0.24, 10.94], "Hf9": [1.33, 1.33, 1.1], "Hf10": [2.15, 4.06, 10.25], "Hf13": [10.19, 2.42, 8.52], "Hf14": [0.65, 7.8, 10.44], "Hf15": [10.58, 0.07, 3.44], "Hf17": [1.48, 6.67, 6.42], "Hf18": [7.99, 10.82, 7.91], "N21": [1.1, 8.61, 7.28], "N22": [5.96, 4.24, 11.33], "N24": [10.37, 5.76, 5.99], "N25": [1.27, 2.38, 9.34], "N27": [2.99, 3.95, 2.92], "N28": [2.7, 6.32, 4.73], "N29": [2.57, 8.73, 9.78], "N32": [8.99, 10.06, 6.21], "N33": [3.36, 7.07, 7.56], "N34": [7.68, 6.36, 10.37], "N36": [0.73, 7.89, 0.78], "N37": [3.02, 9.34, 0.78], "O44": [8.05, 7.2, 7.78], "O45": [10.36, 0.57, 11.6], "O48": [5.7, 6.21, 6.29], "O51": [2.99, 5.06, 0.58], "O52": [0.41, 1.71, 2.83], "O54": [3.7, 3.87, 5.52], "O57": [6.8, 0.91, 1.17], "O61": [0.66, -0.03, 5.32], "O63": [2.03, 8.48, 3.18], "O69": [0.83, 10.4, 1.91], "O70": [10.12, 0.41, 8.26], "O72": [5.64, 7.46, 8.83], "O75": [6.98, 8.62, 1.72], "O77": [10.64, 3.11, 6.8], "O79": [10.25, 9.32, 10.19], "O80": [1.15, 4.11, 4.91], "O81": [3.5, 2.75, 10.77], "O82": [7.97, 4.36, 6.93], "O84": [6.27, 1.74, 10.7], "O85": [7.47, 9.15, 9.44], "O86": [5.74, 3.23, 7.67], "O87": [8.44, 0.3, 10.09], "O88": [1.05, 5.59, 2.3], "O89": [8.39, 10.32, 0.22], "O90": [8.01, 1.82, 7.76], "Si92": [0.0, 6.58, 1.55], "Si93": [9.37, 10.48, 10.84], "Si100": [3.07, 9.88, 11.01], "Si105": [7.25, 7.56, 9.14], "Si106": [10.65, 4.13, 5.54], "Si107": [7.17, 2.96, 6.94]}}]}